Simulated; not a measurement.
{"molecule": "MoBr2(CO)", "what": "The cross section and rate for the ionisation of dibromo(carbonyl)molybdenum by electrons, with its polarisability, in the gas", "formula": "CBr2MoO", "ligands": {"CO": "carbonyl"}, "about": "Each species is calculated as one molecule in vacuum, in its lowest form found. Molecules are chosen to fill series, and some have never been made.", "series": ["The ions of MBr2(CO), in the gas", "The ions of MoBrₙ(CO), in the gas", "The ions of MoBr2(CO)ₙ, in the gas"], "method": {"structure": "The lowest form found of the neutral, a quintet, from starts that the learned potential OrbMol-v2 proposed. It was relaxed in ωB97X-D3(BJ), in PySCF.", "cross_section": "The binary-encounter-Bethe (BEB) model of Kim and Rudd (Phys. Rev. A 50, 3954), a formula with no fitted constant, on the binding and kinetic energies of Hartree–Fock orbitals from PySCF 2.15.1. Those are in def2-TZVP. The level with the largest share (80%) of the orbital that ωB97X-D3(BJ)'s ion lacks is moved to ωB97M-V's vertical ionisation energy, as is any that lies above that, and the others keep Hartree–Fock's energies, which are often too deep. The rates depend strongly on those levels, so they're rougher than the peak. It's the total over all the ions that a collision gives, but leaves out excitation followed by autoionisation. Orbitals of like energies are listed together. Atoms beyond Ne have that basis uncontracted, and SBKJC core potentials, after Huo and Kim (Chem. Phys. Lett. 319, 576). Ionisation from those cores is left out.", "on_G₀W₀'s_levels": "The same sum, on ωB97X-D3(BJ)'s orbitals in that basis, with their binding energies from PySCF's G₀W₀ (density-fitted, by analytic continuation), and with no level moved. Each estimates a band of the photoelectron spectrum, without spin–orbit coupling, though beyond about 20 eV a real band often breaks up into satellites. Levels that DFT puts deeper than 40 eV only keep DFT's energies, and are marked so. A level's make-up is Löwdin's, in the free atoms' orbitals. Each spin has levels of its own, which only roughly stand for the ion's multiplets.", "dipole_and_polarisability": "ωB97M-V without its VV10 term, in PySCF, with all electrons in x2c-TZVPPall and diffuse functions. The polarisability is the electronic part alone, from the dipole in small static fields."}, "checks_against_measurements": ["On 1 measured peak cross section of a transition metal's compound, BEB on Hartree–Fock's levels is off by 0.30 Å² (2.0%), but that is too few to judge. BEB on G₀W₀'s levels is off by 9.7%.", "The rates, and the cross sections away from the peak, aren't checked.", "On 23 measured first photoelectron bands of transition metals' compounds (mostly closed shells), G₀W₀ is off by a mean of 0.25 eV (2.6%) and at most 0.7 eV, which passes the limit of 5% that was set beforehand. Their deeper levels aren't checked.", "On 16 measured polarisabilities (of hydrides, halides, three metallocenes and OsO4), ωB97M-V is off by a mean of 0.31 Å³ (3.6%), which passes the limit of 6% that was set beforehand, as do its trends. It had no case like this one, so this counts as unchecked."], "vertical_ionisation_energy_eV": {"ωB97M-V": 8.57, "PBE0-D3(BJ)": 8.45, "r²SCAN-D4": 8.29, "B2GP-PLYP-D3(BJ)": 8.32, "CCSD(T)": 8.38}, "Hartree–Fock_orbitals_[binding_eV,kinetic_eV,electrons]": [[9.8, 32.6, 2, "moved to the ionisation energy"], [11.1, 17.2, 4], [11.2, 19.9, 2], [11.4, 25.5, 1], [11.7, 34.3, 1], [11.8, 21.0, 1], [12.7, 49.0, 1], [12.9, 20.3, 1], [13.6, 27.2, 1], [13.8, 40.6, 1], [14.1, 39.7, 1], [18.9, 50.8, 3], [19.7, 47.5, 1], [19.8, 55.1, 2], [23.8, 70.5, 2], [27.2, 13.9, 4], [43.2, 78.5, 2], [47.4, 51.4, 1], [48.8, 50.2, 2], [55.0, 49.5, 3], [80.4, 33.1, 1], [85.4, 32.4, 1], [311.5, 436.1, 2], [564.3, 794.5, 2]], "BEB_cross_section_Å²": {"10 eV": 0.273, "12 eV": 1.05, "15 eV": 3.46, "20 eV": 6.96, "30 eV": 11.4, "50 eV": 14.6, "70 eV": 15.1, "100 eV": 14.5, "200 eV": 11.3, "500 eV": 6.58, "1000 eV": 3.98}, "its_peak": {"eV": 68, "Å²": 15.1}, "BEB_rate_coefficient_for_Maxwellian_electrons_m³_per_s": {"kT = 2 eV": {"value": 6.1e-16, "with_the_methods'_highest_and_lowest_ionisation_energies": [6.1e-16, 6.7e-16]}, "kT = 3 eV": {"value": 4.4e-15, "with_the_methods'_highest_and_lowest_ionisation_energies": [4.4e-15, 4.7e-15]}, "kT = 5 eV": {"value": 2.6e-14, "with_the_methods'_highest_and_lowest_ionisation_energies": [2.6e-14, 2.7e-14]}, "kT = 10 eV": {"value": 1.2e-13, "with_the_methods'_highest_and_lowest_ionisation_energies": [1.2e-13, 1.2e-13]}}, "on_G₀W₀'s_levels": {"G₀W₀_levels_[binding_eV,kinetic_eV,electrons,make-up]": [[8.5, 42.2, 1, "52% Br 4p, 47% Mo 4d"], [8.7, 38.7, 1, "52% Br 4p, 34% Mo 4d"], [9.6, 45.0, 1, "77% Mo 4d"], [10.2, 40.7, 1, "53% Mo 4d, 34% Br 4p"], [10.6, 17.8, 3, "96% Br 4p"], [10.9, 18.8, 3, "92% Br 4p"], [11.0, 28.3, 1, "64% Br 4p, 33% Mo 4d"], [11.3, 22.1, 1, "83% Br 4p"], [11.7, 30.5, 1, "52% Mo 4d, 48% Br 4p"], [12.2, 32.1, 1, "47% Br 4p, 47% Mo 4d"], [12.3, 21.8, 1, "77% Br 4p"], [12.7, 24.5, 1, "69% Br 4p, 23% Mo 4d"], [16.5, 49.8, 1, "29% C 2s, 27% C 2p"], [17.1, 50.6, 1, "26% C 2p, 25% C 2s"], [17.2, 53.7, 2, "66% O 2p, 30% C 2p"], [17.6, 54.7, 2, "67% O 2p, 28% C 2p"], [20.4, 69.5, 2, "50% O 2p, 20% C 2s"], [23.5, 14.2, 4, "92% Br 4s"], [36.5, 79.6, 2, "57% O 2s"], [44.7, 50.5, 2, "99% Mo 4p", "DFT's"], [45.4, 50.1, 1, "98% Mo 4p", "DFT's"], [47.7, 50.0, 3, "99% Mo 4p", "DFT's"], [72.3, 33.2, 1, "98% Mo 4s", "DFT's"], [74.6, 33.0, 1, "98% Mo 4s", "DFT's"], [284.4, 435.4, 2, "99% C 1s", "DFT's"], [527.0, 793.7, 2, "100% O 1s", "DFT's"]], "BEB_cross_section_Å²": {"10 eV": 0.244, "12 eV": 1.48, "15 eV": 4.36, "20 eV": 8.31, "30 eV": 13.3, "50 eV": 16.7, "70 eV": 17.2, "100 eV": 16.3, "200 eV": 12.7, "500 eV": 7.32, "1000 eV": 4.41}, "its_peak": {"eV": 66, "Å²": 17.2}, "BEB_rate_coefficient_for_Maxwellian_electrons_m³_per_s": {"kT = 2 eV": 7.6e-16, "kT = 3 eV": 5.5e-15, "kT = 5 eV": 3.1e-14, "kT = 10 eV": 1.4e-13}, "agreement": "Its first level, at 8.52 eV, is 1% below ωB97M-V's vertical ionisation energy without its spin–orbit shift. Its peak is 14% above that on Hartree–Fock's levels, and its rate at kT = 3 eV is 24% above theirs."}, "in_ωB97M-V": {"dipole_moment_D": 1.99, "mean_polarisability_Å³": 15.4}, "atoms_in_ωB97X-D3(BJ)_Å": "Mo 0.000 0.000 0.000; Br -1.018 1.046 1.959; Br 0.436 -2.076 -1.211; C 0.875 1.499 -1.090; O 1.359 2.326 -1.690", "run_times": ["ωB97X-D3(BJ) relaxations of a neutral species, with its vibrations, and its single points in four functionals and with spin–orbit coupling, and its ions at that structure, its Hartree–Fock orbitals and its dipole in small fields, in PySCF (5 atoms): 2,109 s on 8 vCPUs (Intel Xeon).", "ωB97X-D3(BJ) single points of a neutral and its cation, with the neutral's Hartree–Fock orbitals and G0W0 levels, in PySCF (5 atoms): 136 s on 4 vCPUs (Intel Xeon)."]}